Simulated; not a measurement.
{"formula": "CsCu2I2Br", "space_group": "P2_1/m", "property": "orbital make-up of the electronic states", "method": {"name": "r²SCAN+rVV10, with Löwdin's projections of the states", "program": "our DFT code", "known_error": "In our tests on 61 crystals, our DFT code and VASP agreed within 0.05 eV on a centre and 1 point on a share nine times in ten, but another choice of orbitals often changes a share by 10 to 60% of itself, and typically moves a centre by 0.1 eV, or by 0.3 for an early metal's d and 0.7 for a metal's p."}, "notes": ["Our DFT code projects the states on free atoms' orbitals, made orthogonal by Löwdin's method, and our own script averages over energy, so counts and shares are approximate.", "A shell's centre is the mean energy of the middle 80% of its filled states, over all its element's atoms, and its marks are the means around their 10% and 90% points. Its count includes its share of the bonds, so a formally empty shell has one too.", "Energies are from the valence-band top, and states are counted down to −12 eV, or −17 for Cs 5p, I 5p and Br 4p. A shell may have gaps between its marks, so its centre is a mean and needn't be a level. Weight in a distant band can pull a mark far out, and the centre too.", "The shares of the highest filled and the lowest empty state are means over any states that are degenerate with them. Those within 0.3 eV can differ, since a flatter band nearby can outweigh that state.", "The empty d shell of Cs isn't projected on, so the other atoms' shares take in part of that weight.", "These states are calculated without spin–orbit coupling, which would split Br 4p, Cs 5p and I 5p.", "The remaining notes are on the crystal's structure and ground state.", "r²SCAN binds monovalent Cu in halides too weakly against divalent Cu and the metal, by 0.3 to 0.5 eV for each Cu atom in our tests against measurement. So it makes the real CuCl, CuBr and CuI unstable, and halides with less Cu too stable.", "r²SCAN+rVV10 puts Cu's and Ag's filled d levels too high, so such a compound's gap is typically 1 to 2 eV too narrow, and can close."], "caution": "Some of these results are doubtful; see the notes after them.", "structure": {"cell": {"a": 7.94, "b": 6.059, "c": 8.207, "beta": 102.93}, "sites": [["Cs", "2e", 0.1599, 0.25, 0.3328], ["Cu", "4f", 0.3611, 0.5369, 0.8743], ["I", "2e", 0.1119, 0.25, 0.8567], ["I", "2e", 0.6599, 0.25, 0.403], ["Br", "2e", 0.606, 0.25, 0.8645]], "relaxed_in": "r²SCAN+rVV10", "starting_structure": "a calculated one from the Alexandria database"}, "values": {"filled_shells": {"Cs 5p": {"electrons_per_atom": 6.0, "centre_eV": -8.51, "lower_mark_eV": -8.6, "upper_mark_eV": -8.4}, "Cu 3d": {"electrons_per_atom": 9.9, "centre_eV": -1.28, "lower_mark_eV": -3.0, "upper_mark_eV": -0.4}, "I 5p": {"electrons_per_atom": 5.6, "centre_eV": -2.68, "lower_mark_eV": -4.2, "upper_mark_eV": -0.6}, "Br 4p": {"electrons_per_atom": 5.5, "centre_eV": -4.07, "lower_mark_eV": -5.4, "upper_mark_eV": -0.7}}, "shares_within_0.3_eV_of_the_valence_band_top_percent": {"Cu 3d": 63, "I 5p": 21, "Br 4p": 15, "the rest": 2}, "shares_within_0.3_eV_of_the_conduction_band_bottom_percent": {"Br 4p": 9, "I 5p": 8, "Cu 3d": 2, "the rest": 81}, "shares_of_the_highest_filled_state_percent": {"Cu 3d": 57, "Br 4p": 25, "I 5p": 17, "the rest": 1}, "shares_of_the_lowest_empty_state_percent": {"Br 4p": 8, "I 5p": 6, "Cu 3d": 2, "the rest": 84}}, "ground_state": {"method": "r²SCAN+rVV10", "program": "our DFT code", "energy_above_hull_meV_per_atom": 34, "magnetic_order": "none"}, "notes_on_the_results": {"notes": ["The highest energy at which Cs 5p holds most of the states is −8.36 eV, and the next band begins 2.75 eV above that.", "The rest of the states lies in shells that aren't named, such as most elements' outer s, or in no orbital, as between the atoms. At the conduction-band bottom it is so large that the named shells are a poor description. Most metals' empty p shells aren't projected on, so their neighbours' counts and shares take in part of that weight."]}, "run_times": {"this_property": ["Our DFT code, r²SCAN+rVV10 single point with density of states (12 atoms, 4×4×4 k-mesh, 441-point k-mesh for the density of states): 56 s on 16 vCPUs (Intel Xeon)."]}}